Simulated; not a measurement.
{"formula": "BiPS4", "space_group": "Ibca", "property": "point defect", "of": {"defect": "Sn on Bi's site", "site": ["Bi", "8e", 0, 0.25, 0.1059]}, "method": {"name": "HSE06 supercell at one k-point, with the atoms held where r²SCAN+rVV10 left them after a search in PBEsol, and corrected for its size", "program": "VASP 6.6.1, with our DFT code for the band gap and the permittivities, and pydefect 0.10.1 for the correction", "known_error": "Twenty donors' levels were 0.13 eV from measured ones on average, but the eight deeper than 0.1 eV were 0.3 off and the worst 1.2."}, "notes": ["Charges from +1 to −1 were calculated, in a supercell of 48 atoms whose images lie 10.6 Å apart. There, at one mean-value k-point, away from Γ, VASP relaxed ten defect structures with PBEsol, and then, with r²SCAN+rVV10, the best at each charge that the defect held. A relaxation stops, often at its first step in the second functional, once it is predicted to gain under 4 meV more in the first or 8 meV in the second, and that gain is counted. One that runs out of steps may have up to 50 meV left. The size correction (after Kumagai and Oba) uses a static permittivity taken as 25 to 96 by axis. In our DFT code's perturbation theory with r²SCAN a polar vibration is too near zero in frequency to fix the permittivity, and that vibration is taken as real and very soft. Of two sites it is on the one that is lowest at a charge of −1, by 0.02 eV in PBEsol. Its other charges were started only there, and on another site its levels may differ.", "Only the nearest neighbours are listed, so longer bonds may be left out.", "The remaining notes are on the crystal's structure and ground state.", "Without spin–orbit coupling, the gap in r²SCAN+rVV10 of a compound of Pb, Bi or Po can be far wider than the real one, as it is in PbTe and Bi₂Te₃.", "With spin–orbit coupling a gap in r²SCAN+rVV10 is usually too narrow, so it needn't be nearer the real one than the gap without."], "caution": "The crystal's structure or ground state is in some doubt; see the notes after the results.", "values": {"host_band_gap_eV": 2.29, "stable_charges": [1, -1], "transition_levels": [{"charges": "+1/-1", "above_valence_band_eV": 1.06, "below_conduction_band_eV": 1.22}]}, "structure": {"cell": {"a": 11.058, "b": 10.6, "c": 19.535}, "sites": [["Bi", "8e", 0, 0.25, 0.1059], ["Bi", "8e", 0, 0.25, 0.3624], ["P", "8c", 0.0366, 0, 0.25], ["P", "8d", 0.25, 0.2814, 0], ["S", "16f", 0.0707, 0.0046, 0.6646], ["S", "16f", 0.0958, 0.1108, 0.4964], ["S", "16f", 0.1409, 0.1584, 0.2578], ["S", "16f", 0.2404, 0.1738, 0.0864]], "relaxed_in": "r²SCAN+rVV10", "starting_structure": "a measured one from the Crystallography Open Database"}, "ground_state": {"method": "r²SCAN+rVV10", "program": "our DFT code", "energy_above_hull_meV_per_atom": 0, "magnetic_order": "none"}, "notes_on_the_results": {"notes": ["VASP then ran HSE06 on four of the defect's structures and on the perfect cell, with the atoms held. Those are the states that were stable in r²SCAN or might become so, and the hybrid hasn't tested any other charge. The valence-band top is the perfect cell's highest level, moved by r²SCAN's step from its k-point to the true top, and the gap of 2.3 eV is HSE06's by our DFT code. These values leave out spin–orbit coupling, which narrows the ground state's gap by 0.38 eV.", "As the Fermi level rises through the gap, the defect's charge goes from +1 to −1. (+1/−1) lies 1.06 eV above the valence-band top and 1.22 eV below the conduction-band bottom. It takes more than one electron at once (negative U), and there the charge 0 lies 0.20 eV higher.", "Counting from the valence-band top, the study from r²SCAN+rVV10's energies, in the same gap, has (+1/−1) at 1.06 eV.", "At a charge of −1, it has 6 S at 2.73 to 3.00 Å, where Bi had 6 S at 2.80 to 2.95 Å. At a charge of +1, it has 6 S at 2.54 to 2.68 Å, where Bi had 6 S at 2.80 to 2.95 Å, and lies 0.3 Å off the site.", "The remaining notes are on the crystal's structure and ground state.", "An estimate puts this formula's other structure higher. It rests on a stored DFT result in our DFT code's r²SCAN+D4, shifted by a fit to the scale of our DFT code's r²SCAN+rVV10. Only the shift depends on a structure that a learned potential relaxed.", "The ground state's band edges weren't searched for again with spin–orbit coupling, so its gap with that may be too wide."]}, "run_times": {"this_property": ["Our DFT code, r²SCAN single point (48 atoms, 12 k-points): 49 s on 4 vCPUs (AMD EPYC).", "Our DFT code, r²SCAN single point (48 atoms, 32 k-points): 18 s on 16 vCPUs (AMD EPYC).", "Our DFT code, r²SCAN single point with band energies, 4 runs (48 atoms): from 14 s (12 k-points, bands at 4 k-points) to 41 s (12 k-points, bands at 37 k-points) on 16 vCPUs (AMD EPYC), summing to 89 s.", "Our DFT code, HSE06 single point with band energies (48 atoms, 9 k-points, bands at 2 k-points): 4.8 min on 32 vCPUs (AMD EPYC).", "Our DFT code, r²SCAN DFPT Γ-point phonons, permittivity and Born charges with their ground state (48 atoms, 16 k-points, further k-points of its own for the field's response): 6.0 min on 16 vCPUs (AMD EPYC).", "Our DFT code, r²SCAN DFPT Γ-point phonons with their ground state (48 atoms, 72 k-points): 21 min on 16 vCPUs (AMD EPYC).", "pydefect, finite-size charge corrections, 20 runs: 2 to 3 s each on 4 vCPUs (AMD EPYC), summing to 43 s.", "Its runs, timed or not, include those on the perfect crystal, and the semilocal search for the defect's structures."]}}